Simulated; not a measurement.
{"material": "amorphous SiO₂/largely crystalline HfO₂ with an oxide layer of 75% Ba and 25% Po", "family": "dipole layers between amorphous silica and largely crystalline hafnia", "design": {"dopant": "Ba", "codopant": "Po", "share": 25}, "added_cations_1e14_per_cm2": {"Ba": 5.44, "Po": 1.81}, "method": "Learned potentials made this structure. NEP89 quenched the two films, and PET-MAD relaxed them, and then, with every mass set to 25 u, melted the middle of the stack at 5000 K, held it at 3200 K for 4.5 ps, cooled it to 1400 K in 9 ps and then to 100 K, and relaxed it. r²SCAN at 500 eV (PAW, Γ point, dipole correction) then relaxed it for up to 12 steps, towards 0.12 eV/Å. Atoms tagged 0 stayed where the potentials put them, and those tagged 2 moved as one body. The undoped stacks' and crystalline oxides' values were calculated beforehand in the DFT code, with the same PAW files. A threshold shift is the vacuum step of a blank, which is the same stack with a layer of HfO₂, less this stack's.", "check_against_measurements": "This method missed its check: for six elements, differences between mean shifts were 0.32 V off, where 0.25 was allowed and predicting no change gives 0.44. That supports a large change's direction, and not its size. The other quantities are unchecked. No measured shift was compared for Ba. No measured shift was compared for Po.", "limits": "There is no silicon channel, gate metal or fixed charge, and the layer was put at the interface by hand. The potentials have no explicit long-range electrostatics. PET-MAD's energies favour large dipoles more than r²SCAN's do, so it probably exaggerates differences between layers. The slab's free faces can set its gap. The melt's height is fixed by an assumed volume for each oxide, which the added thickness mostly repeats.", "note": "This is one small glass. Its step scatters from glass to glass by 0.6 to 1.2 V, depending on the layer, so only the mean of many is a prediction. A state's shares are as the DFT code divides it among the atoms, and another division would give other shares.", "zero_of_the_shifts": "The blank only adds HfO₂ to HfO₂, which should shift nothing, yet its vacuum step lies 0.26 ± 0.05 V from that of the stack with no layer, for an unknown cause. So the zero of these shifts is unsure by about that much, and those from the blank were mostly more negative than the measured ones.", "threshold_shift_of_all_cells_V": {"mean": -1.208, "standard_error": 0.083, "cells": 128, "mean_from_the_stack_with_no_layer": -0.944}, "r2SCAN": {"vacuum_step_hafnia_less_silica_eV": -0.07, "slab_gap_eV": 3.231, "highest_filled_state_shares": {"O": 0.95, "Si": 0.0, "Hf": 0.05, "Ba": 0.0, "Po": 0.0}, "lowest_empty_state_shares": {"O": 0.49, "Si": 0.04, "Hf": 0.0, "Ba": 0.01, "Po": 0.47}, "threshold_shift_V": -1.269, "largest_force_left_eV_per_angstrom": 0.38, "dopants": {"Ba": {"effective_coordination_number": 4.77, "oxygen_bond_angstrom": 2.693, "share_of_its_oxygens_on_Si": 0.65, "share_of_its_oxygens_on_Hf": 0.5}, "Po": {"effective_coordination_number": 3.8, "oxygen_bond_angstrom": 2.102, "share_of_its_oxygens_on_Si": 0.88, "share_of_its_oxygens_on_Hf": 0.12}}, "Si_O_Si_bridges": 38, "oxygens_on_one_Si": 20, "O_O_bonds": 0}, "structure_from_the_learned_potentials": {"cell_angstrom": [10.5, 10.5, 30.0], "elements": "O Si O O O O Si O O O Si O O O Si O O Si O Si O Si O O O Si O Si Si O Si Si O O O O Si O O O O O Si O O O O O Si Si Si Si O O O O O O O O Si O O Si Si Si O O Si O Si O Hf O O O Hf Hf Hf O O O Hf Hf O O O Hf Hf O O Hf O O O O Hf O O Hf Hf Hf O O O O O O Hf O Hf O O O O O Hf O Hf Hf O Hf O Hf O O O O O O Hf O Hf O O O O O Hf Hf O O O O Ba Ba Ba O O O O O O Ba Ba Po Ba O O Po O O", "tags": "101011110110010110111010100010111101110000100001001010100100000101101100222222211122122112121111122112221122211121212121212121212211221212111211111111111111111111", "positions_angstrom": [[5.45, 9.868, 17.18], [9.276, 6.598, 8.977], [1.989, 0.198, 11.36], [2.996, 5.014, 5.26], [7.376, 2.907, 10.839], [2.4, 5.874, 13.581], [9.207, 4.104, 17.315], [8.568, 2.09, 13.069], [1.563, 6.036, 6.991], [10.08, 4.304, 11.187], [4.456, 2.979, 12.559], [9.256, 2.443, 7.545], [2.486, 1.594, 8.985], [3.19, 6.434, 10.774], [8.118, 1.306, 7.434], [7.781, 0.32, 11.304], [4.396, 4.532, 12.124], [5.619, 5.34, 8.531], [1.659, 0.255, 14.078], [2.604, 1.524, 10.614], [5.174, 2.1, 17.33], [3.418, 9.474, 7.514], [3.515, 7.726, 15.097], [8.483, 7.932, 8.459], [4.05, 1.949, 11.287], [4.455, 5.193, 5.963], [5.246, 6.572, 5.601], [1.819, 4.564, 6.328], [4.42, 0.642, 17.312], [4.248, 5.209, 7.621], [1.15, 10.189, 12.686], [0.224, 3.096, 10.337], [9.068, 4.044, 18.998], [5.203, 5.788, 14.46], [0.328, 7.123, 8.924], [8.696, 6.326, 10.47], [8.505, 0.422, 12.848], [1.555, 2.69, 11.126], [0.644, 3.569, 8.832], [4.739, 2.2, 7.677], [10.146, 8.079, 6.55], [4.772, 8.794, 6.939], [9.104, 5.461, 11.823], [6.522, 4.073, 8.012], [7.016, 1.912, 6.4], [3.622, 9.763, 9.117], [6.17, 6.789, 8.059], [3.263, 0.52, 16.236], [5.922, 2.996, 6.921], [5.887, 7.631, 6.686], [8.064, 1.574, 10.273], [8.675, 8.676, 7.033], [7.64, 10.26, 14.002], [8.685, 10.321, 7.082], [9.665, 1.851, 10.194], [0.257, 4.085, 6.225], [2.465, 3.141, 6.849], [7.884, 4.701, 12.596], [2.119, 8.528, 7.368], [7.323, 1.287, 8.849], [10.026, 3.853, 7.678], [3.101, 0.407, 6.781], [5.366, 3.873, 5.661], [4.643, 5.964, 11.385], [0.922, 7.451, 7.43], [7.468, 3.143, 12.448], [5.291, 7.279, 12.011], [9.201, 5.213, 8.079], [3.593, 6.184, 14.718], [5.533, 5.446, 10.097], [3.167, 1.871, 7.529], [7.318, 8.254, 6.196], [9.617, 2.387, 23.21], [8.262, 9.391, 24.671], [3.012, 5.887, 24.68], [8.262, 5.886, 24.672], [9.63, 5.886, 23.203], [6.96, 4.134, 24.309], [9.63, 9.388, 23.202], [9.366, 5.815, 21.018], [4.047, 7.664, 19.107], [6.572, 7.671, 18.992], [1.715, 7.636, 24.31], [6.967, 7.637, 24.302], [1.573, 5.955, 20.781], [8.204, 0.651, 22.72], [5.812, 2.389, 24.738], [0.085, 2.343, 19.363], [7.912, 7.635, 20.636], [2.954, 4.129, 22.729], [3.904, 0.521, 18.908], [1.707, 0.639, 24.317], [9.2, 7.551, 19.12], [6.814, 2.425, 20.964], [6.788, 5.919, 20.836], [9.145, 0.752, 19.109], [5.388, 9.318, 19.367], [0.56, 2.387, 24.74], [5.483, 4.134, 22.925], [5.361, 2.487, 19.461], [2.634, 4.162, 20.589], [4.378, 5.887, 23.208], [0.234, 4.134, 22.927], [5.822, 5.892, 24.73], [6.472, 4.123, 19.15], [7.858, 3.998, 16.453], [2.966, 7.639, 22.726], [5.482, 0.641, 22.926], [4.365, 2.388, 23.217], [1.576, 2.339, 20.805], [2.61, 0.585, 20.569], [4.078, 5.891, 21.063], [5.823, 9.386, 24.732], [6.792, 9.354, 20.871], [5.492, 7.639, 22.914], [6.446, 0.688, 19.204], [6.96, 0.64, 24.309], [9.37, 2.442, 21.055], [4.377, 9.389, 23.21], [10.411, 9.415, 19.196], [3.003, 2.39, 24.698], [2.656, 7.68, 20.561], [8.204, 4.128, 22.721], [7.886, 4.151, 20.659], [0.57, 5.89, 24.734], [1.181, 0.624, 18.952], [3.011, 9.39, 24.682], [4.077, 2.319, 21.029], [0.234, 0.641, 22.926], [2.952, 0.651, 22.731], [5.307, 5.896, 19.353], [9.917, 6.362, 12.861], [1.709, 4.134, 24.316], [8.254, 2.389, 24.689], [4.093, 9.453, 21.022], [0.244, 7.638, 22.917], [1.14, 4.14, 19.119], [8.217, 7.639, 22.716], [7.881, 0.656, 20.663], [0.107, 5.962, 19.312], [1.53, 9.385, 20.76], [0.57, 9.384, 24.733], [3.992, 4.169, 19.121], [3.316, 4.992, 15.858], [1.587, 8.982, 16.158], [5.707, 8.952, 10.087], [8.032, 7.333, 16.769], [10.116, 2.739, 17.166], [9.79, 9.382, 17.258], [5.672, 5.894, 17.26], [9.962, 5.556, 17.245], [9.312, 9.404, 21.0], [6.034, 2.731, 13.036], [1.783, 2.592, 15.354], [8.041, 0.909, 16.703], [1.48, 6.721, 11.955], [4.698, 9.767, 14.185], [10.024, 10.388, 12.573], [1.217, 7.68, 18.9], [5.398, 4.385, 15.99], [1.536, 8.572, 12.813], [3.666, 2.588, 13.862]]}, "structure_after_r2SCAN": {"cell_angstrom": [10.5, 10.5, 30.0], "elements": "O Si O O O O Si O O O Si O O O Si O O Si O Si O Si O O O Si O Si Si O Si Si O O O O Si O O O O O Si O O O O O Si Si Si Si O O O O O O O O Si O O Si Si Si O O Si O Si O Hf O O O Hf Hf Hf O O O Hf Hf O O O Hf Hf O O Hf O O O O Hf O O Hf Hf Hf O O O O O O Hf O Hf O O O O O Hf O Hf Hf O Hf O Hf O O O O O O Hf O Hf O O O O O Hf Hf O O O O Ba Ba Ba O O O O O O Ba Ba Po Ba O O Po O O", "tags": "101011110110010110111010100010111101110000100001001010100100000101101100222222211122122112121111122112221122211121212121212121212211221212111211111111111111111111", "positions_angstrom": [[5.004, 10.574, 16.979], [9.276, 6.598, 8.977], [1.884, 0.188, 11.33], [2.996, 5.014, 5.26], [7.425, 3.066, 10.784], [2.383, 6.31, 13.359], [8.895, 4.84, 17.055], [8.479, 2.246, 13.086], [1.563, 6.036, 6.991], [10.058, 4.268, 11.133], [4.381, 3.031, 12.555], [9.256, 2.443, 7.545], [2.486, 1.594, 8.985], [2.629, 5.951, 10.506], [8.118, 1.306, 7.434], [7.607, 0.486, 11.348], [4.112, 4.524, 12.076], [5.619, 5.34, 8.531], [1.368, 0.914, 13.921], [2.571, 1.5, 10.618], [4.608, 2.794, 17.118], [3.418, 9.474, 7.514], [3.368, 8.199, 14.968], [8.483, 7.932, 8.459], [4.007, 1.891, 11.346], [4.455, 5.193, 5.963], [5.246, 6.572, 5.601], [1.819, 4.564, 6.328], [3.937, 1.304, 17.16], [4.248, 5.209, 7.621], [0.958, 10.488, 12.72], [0.221, 3.069, 10.318], [8.667, 4.79, 18.723], [5.11, 6.267, 14.294], [0.328, 7.123, 8.924], [8.689, 6.358, 10.458], [8.365, 0.58, 12.873], [1.539, 2.673, 11.118], [0.644, 3.569, 8.832], [4.739, 2.2, 7.677], [10.146, 8.079, 6.55], [4.772, 8.794, 6.939], [9.22, 5.485, 11.747], [6.522, 4.073, 8.012], [7.016, 1.912, 6.4], [3.622, 9.763, 9.117], [6.17, 6.789, 8.059], [2.719, 1.05, 16.182], [5.922, 2.996, 6.921], [5.887, 7.631, 6.686], [8.022, 1.658, 10.277], [8.675, 8.676, 7.033], [7.557, 10.429, 14.062], [8.685, 10.321, 7.082], [9.637, 1.841, 10.182], [0.257, 4.085, 6.225], [2.465, 3.141, 6.849], [7.995, 4.852, 12.607], [2.119, 8.528, 7.368], [7.323, 1.287, 8.849], [10.026, 3.853, 7.678], [3.101, 0.407, 6.781], [5.366, 3.873, 5.661], [4.13, 5.857, 11.148], [0.922, 7.451, 7.43], [7.455, 3.328, 12.398], [4.507, 7.331, 11.682], [9.201, 5.213, 8.079], [3.507, 6.681, 14.546], [5.33, 5.414, 10.072], [3.167, 1.871, 7.529], [7.318, 8.254, 6.196], [9.152, 3.104, 22.982], [7.797, 10.108, 24.442], [2.546, 6.604, 24.452], [7.796, 6.603, 24.444], [9.164, 6.603, 22.975], [6.495, 4.851, 24.081], [9.164, 10.105, 22.973], [8.912, 6.522, 20.781], [3.631, 8.368, 18.871], [6.162, 8.406, 18.767], [1.25, 8.353, 24.082], [6.501, 8.354, 24.073], [1.122, 6.68, 20.568], [7.738, 1.368, 22.492], [5.347, 3.106, 24.51], [-0.326, 3.069, 19.147], [7.485, 8.346, 20.406], [2.488, 4.846, 22.501], [3.489, 1.215, 18.759], [1.242, 1.356, 24.089], [8.794, 8.277, 18.895], [6.359, 3.134, 20.745], [6.348, 6.616, 20.578], [8.74, 1.456, 18.876], [4.966, 10.025, 19.175], [0.094, 3.104, 24.511], [5.017, 4.852, 22.697], [4.917, 3.181, 19.259], [2.204, 4.885, 20.37], [3.912, 6.604, 22.979], [-0.232, 4.851, 22.699], [5.356, 6.609, 24.502], [6.061, 4.786, 18.877], [7.567, 4.737, 16.145], [2.501, 8.356, 22.498], [5.016, 1.358, 22.697], [3.9, 3.105, 22.988], [1.12, 3.07, 20.606], [2.156, 1.305, 20.381], [3.629, 6.616, 20.828], [5.358, 10.102, 24.503], [6.353, 10.076, 20.661], [5.027, 8.356, 22.685], [6.038, 1.402, 18.958], [6.495, 1.357, 24.08], [8.912, 3.17, 20.802], [3.912, 10.106, 22.981], [10.008, 10.143, 18.993], [2.538, 3.107, 24.47], [2.238, 8.39, 20.34], [7.739, 4.845, 22.493], [7.458, 4.85, 20.409], [0.105, 6.608, 24.506], [0.771, 1.359, 18.762], [2.546, 10.107, 24.453], [3.617, 3.04, 20.805], [-0.232, 1.358, 22.698], [2.487, 1.368, 22.502], [4.886, 6.604, 19.124], [10.213, 6.407, 12.615], [1.243, 4.851, 24.088], [7.788, 3.106, 24.461], [3.641, 10.144, 20.805], [-0.221, 8.355, 22.689], [0.73, 4.864, 18.901], [7.752, 8.356, 22.488], [7.45, 1.375, 20.431], [-0.319, 6.678, 19.105], [1.08, 10.086, 20.535], [0.104, 10.101, 24.504], [3.577, 4.889, 18.905], [3.154, 5.471, 15.636], [1.285, 9.254, 16.102], [5.65, 8.958, 10.203], [7.607, 8.118, 16.53], [9.782, 3.461, 16.925], [9.471, 10.083, 17.026], [5.361, 6.574, 17.063], [9.624, 6.303, 16.985], [8.865, 10.124, 20.767], [5.994, 2.969, 12.931], [1.583, 3.193, 15.213], [7.782, 1.533, 16.484], [1.498, 7.268, 11.849], [4.161, 10.494, 14.186], [9.839, 10.52, 12.483], [0.821, 8.384, 18.661], [5.256, 4.968, 15.923], [1.322, 8.953, 13.16], [3.695, 2.615, 13.905]]}, "run_times": ["melt and quench of 2 cells with the learned potential PET-MAD, 64 runs (162 atoms): 1,970 to 12,846 s each on 4 vCPUs (AMD EPYC, Intel Xeon).", "r²SCAN relaxation, 128 runs (162 atoms): 371 to 2,532 s each on 16 vCPUs (AMD EPYC, Intel Xeon).", "HSE06 single point, 4 runs (162 atoms): 584 to 1,464 s each on 16 vCPUs (AMD EPYC, Intel Xeon)."]}